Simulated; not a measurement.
{"formula": "ZrMnCo2Ir2Al2", "space_group": "P-4m2", "property": "magnetic ground state among collinear orders", "method": {"name": "r²SCAN", "program": "dft", "known_error": "On metals of V to Ni other than oxides and halides in our tests, it told rightly whether a magnet has a net moment or is an antiferromagnet in 82 of 96, made strong magnets' net moments 14% too large on average, and gave moments to 13 of 22 that have no magnetic order. Its competing phases and elements may have used any of our builds. Put on one zero, their energies agreed within 0.13 meV per atom in nine of ten, but about one magnetic run in fifty ended in another state."}, "notes": ["The moments are spins alone, and a site's is that within a sphere whose radius is about 0.4 of its atom's shortest bond.", "A label such as Al1 counts that element's sites, in the structure's order.", "The values with spin–orbit coupling rest on a further run, with no atom moved and the spins started along c. All the others leave it out.", "The polarisation is averaged over about 0.1 eV.", "Moments that are too large can reverse the polarisation's sign, as they do in iron.", "r²SCAN puts the magnetic metals Cr, Fe and Co too low in energy beside many of their compounds, so one that has been made can seem unstable, most of all where that element is among its competing phases.", "In our tests r²SCAN made most magnetic metals' net moments too large, a few by over half. A weak moment can be several times too large, and even a large one may not be real."], "caution": "Some of these results are doubtful; see the notes after them.", "values": {"magnetic_order": "ferromagnetic", "kind_of_order_is_decided_in_this_method": true, "net_moment_μB_per_formula_unit": 5.02, "magnetisation_T": 0.53, "site_moments_μB": {"Zr": -0.17, "Mn": 3.35, "Co": 1.24, "Ir": 0.04, "Al1": -0.05, "Al2": -0.08}, "spin_polarisation_at_fermi_level_percent": 81, "with_spin_orbit": {"sizes_of_spin_moments_μB": {"Zr": 0.16, "Mn": 3.34, "Co": 1.25}, "net_spin_moment_μB_per_formula_unit": 5.06}, "without_it_on_the_same_k_points": {"sizes_of_spin_moments_μB": {"Zr": 0.17, "Mn": 3.35, "Co": 1.24}, "net_spin_moment_μB_per_formula_unit": 5.02}, "list_of_orders": [{"order": "parallel spins", "energy_meV_per_magnetic_atom": 0}, {"order": "spins opposed in none of the Co–Mn pairs at 2.56 Å, all of the Co–Co pairs at 4.45 Å and all of the Co–Mn pairs at 5.18 Å", "energy_meV_per_magnetic_atom": 53}, {"order": "spins opposed in 1/4 of the Co–Mn pairs at 2.56 Å, half of the Co–Co pairs at 4.45 Å and 1/4 of the Co–Mn pairs at 5.18 Å", "energy_meV_per_magnetic_atom": 81}, {"order": "spins opposed in all of the Co–Mn pairs at 2.56 Å, all of the Co–Co pairs at 4.45 Å and none of the Co–Mn pairs at 5.18 Å", "energy_meV_per_magnetic_atom": 275}, {"order": "Co opposed to Mn (spins opposed in all of the Co–Mn pairs at 2.56 Å, none of the Co–Co pairs at 4.45 Å and all of the Co–Mn pairs at 5.18 Å)", "energy_meV_per_magnetic_atom": 314}]}, "structure": {"cell": {"a": 4.247, "c": 6.157}, "sites": [["Zr", "1a", 0, 0, 0], ["Mn", "1c", 0.5, 0.5, 0.5], ["Co", "2g", 0, 0.5, 0.2665], ["Ir", "2g", 0, 0.5, 0.7381], ["Al", "1b", 0.5, 0.5, 0], ["Al", "1d", 0, 0, 0.5]], "relaxed_in": "r²SCAN", "starting_structure": "a calculated one from the Open Quantum Materials Database"}, "ground_state": {"method": "r²SCAN", "program": "dft", "energy_above_hull_meV_per_atom": 6}, "notes_on_the_results": {"notes": ["By their coarse meshes of k-points, the list's energies can be several meV off.", "This is the lowest state found from nine collinear starts. The list's distances and energies, per Mn or Co atom, are from rougher runs with fewer k-points, on the structure relaxed from parallel spins. With the two compared states relaxed and with the full k-points, the best other state lies 49 meV per Mn or Co atom higher. The list leaves out further states, from +106 up.", "It isn't a half-metal: the minority spin has a gap of 1.21 eV, but the Fermi level lies 0.09 eV below it."]}}